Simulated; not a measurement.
{"formula": "Pd7Au3Zn2", "space_group": "Fmmm", "property": "optical response and colour of a metal", "method": {"name": "r²SCAN", "program": "dft", "known_error": "In our tests on 21 metals, its reflectance near 633 nm missed the measured one by 4 percentage points in the median, but by 19 to 28 in copper, TiN and AuAl₂, and in an earlier test by 38 in VN."}, "notes": ["The spectrum is that of independent particles, without local fields or spin–orbit coupling. The free electrons' damping isn't calculated, but taken as 0.1 eV. The transitions between bands are smeared by 0.1 eV, and their lifetimes, which would smooth peaks and dips, are left out.", "A reflectance is a flat surface's at normal incidence, and the colour is that of its mirror reflection in daylight. They and ε are means over polarisations. The film is free-standing and has that mean ε, and the sunlight is AM1.5G. The sphere is far smaller than the wavelength, and a value for a range is a mean over photon energy.", "r²SCAN puts the filled d bands of Au too high, so any transitions from them begin too low, in a true metal by some tenths of an eV.", "The lowest plasmon is taken as the first energy at which ε₁ rises through zero with an ε₂ under 2, or under 5 if that zero is sharp."], "values": {"unscreened_plasma_energy_of_free_electrons_eV": 4.9, "least_unscreened_plasma_energy_over_polarisations_eV": 4.8, "polarisation_of_plasmon_and_onset": "none, as they are those of the mean ε", "lowest_plasmon_eV": null, "interband_onset_eV": null, "reflectance_percent": {"450 nm": 53, "550 nm": 58, "633 nm": 62, "650 nm": 62}, "permittivity_at_633_nm": {"ε1": -7.7, "ε2": 17}, "interband_ε2": {"0.5 eV": 74, "0.75 eV": 44, "1 eV": 33, "1.25 eV": 26, "1.5 eV": 21, "2 eV": 17, "3 eV": 11, "5 eV": 5.2}, "plasmonic_quality_−ε1/ε2_at_633_nm": 0.44, "colour_CIELAB": {"L*": 81, "a*": 1, "b*": 5, "C*": 5}, "sunlight_absorbed_by_an_opaque_piece_percent": 34, "daylight_through_a_10_nm_film_percent": 28, "width_of_hyperbolic_range_eV": 0.0, "absorption_of_a_small_sphere_in_water_um2_per_um3": {"400 to 700 nm": 19, "700 to 1350 nm": 5.0}, "mean_interband_ε2_from_800_to_2500_nm": 36}, "structure": {"cell": {"a": 5.673, "b": 7.594, "c": 17.059}, "sites": [["Pd", "4a", 0, 0, 0], ["Pd", "8f", 0.25, 0.25, 0.25], ["Pd", "16j", 0.25, 0.25, 0.0856], ["Au", "4b", 0, 0, 0.5], ["Au", "8i", 0, 0, 0.1673], ["Zn", "8i", 0, 0, 0.3333]], "relaxed_in": "r²SCAN", "starting_structure": "a calculated one from the Alexandria database"}, "ground_state": {"method": "r²SCAN", "program": "dft", "energy_above_hull_meV_per_atom": 37, "magnetic_order": "none"}, "notes_on_the_results": {"notes": ["The free electrons' plasma energy is 4.90 eV (4.8 along a, 4.9 along b and 5.0 along c). The mean ε₁ first rises through zero at 6.92 eV, but with an ε₂ of 3.7 that is too damped to count as a plasmon. With such a loss a zero counts only if its width is under a fifth of its energy, and this one's width is more than that energy. The mean ε has no plasmon up to 24 eV.", "The mean ε₂ of the transitions between bands is already over 1 at 0.3 eV, the lowest energy that is looked at, so no onset is given.", "At 633 nm, depending on the polarisation, it reflects 60% along a, 65% along b and 60% along c, a contrast of 5 points.", "The absorption of a small sphere of it in water has no strong, clear peak between 0.5 and 5 eV, but rises to 86 μm² per μm³ by 5 eV. The sphere's plasmon needs ε₁ near −3.5 and a small ε₂.", "From 6.68 eV to 7.32 eV, ε₁ is negative for one polarisation and positive for another. But to count as hyperbolic it has to be larger in size than ε₂ in both, and no such range is 0.05 eV wide. Within that stretch it comes nearest at 7.07 eV, where ε is −0.17 + 3.7i along a, 0.16 + 3.4i along b and 0.16 + 3.7i along c."]}, "run_times": {"this_property": ["r²SCAN single point with independent-particle optics (12 atoms, 324 k-points, 197 bands, k·p interpolation between the k-points): 7.0 min on 4 vCPUs (Intel Xeon)."]}}